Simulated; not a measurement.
{"formula": "NaMnCl3", "space_group": "R-3", "property": "lattice thermal conductivity", "of": {"temperature_K": 300}, "method": {"name": "the phonons' Boltzmann equation with three-phonon, four-phonon and isotope scattering but none by spins, and wave-like tunnelling between branches, on forces from r²SCAN+U", "program": "The DFT code, phono3py 4.13 and FourPhonon 1.3, with our own scripts for the force constants", "known_error": "In our test of r²SCAN near 300 K on 7 crystals with such strongly damped phonons, it was typically a factor of 1.4 from the measured value, and mostly too low. None of those was a metal or a magnet, or held hydrogen."}, "notes": ["The conductivity is a mean over directions, for the perfect lattice as it is at 0 K, whether or not that survives to this temperature.", "The force constants were fitted to the forces in 70 randomly displaced supercells, with Born charges found by perturbation theory with PBEsol+U, on the crystal as relaxed in that, with a U of 3.9 eV on Mn.", "The forces are those of the antiferromagnetic state that was calculated, at 0 K. Heat that the spins carry is left out, and so is their scattering of phonons. That scattering would lower the lattice's part, above all where the spins are disordered. In our test at 300 K, MnF₂, MnO and MnTe, and NiO and Fe₂O₃ with a U, came out at 0.7 to 1.4 times their measured conductivities, but Cr₂O₃ at 3.4 times.", "The strongest bonds set the cubic forces' share, which says little of a loosely held atom.", "The carriers' medians are weighted by the heat that each mode carries, and that of the free path needn't be the product of the other two. These medians follow whichever modes still carry the heat, so more scattering can raise them.", "Branches are counted from the lowest at each wavevector.", "The phonons' mesh has 1,089 wavevectors, and a listed mode's share of the heat is that of all its equivalent wavevectors together. The modes nearest Γ also stand for the longer waves that the mesh misses, so their shares, and those of the lowest frequencies, depend on the mesh.", "Tunnelling between branches is in the conductivity, and is left out of the shares of the heat and of the medians.", "The heat capacity and the diffusivity too are the vibrations' alone.", "Wavevectors q are in the reciprocal axes of the conventional cell.", "The remaining notes are on the crystal's structure and ground state.", "In our tests on five chlorides and bromides, the gap in r²SCAN with a U was up to 1.5 eV too narrow.", "r²SCAN+U can choose the wrong magnetic order, or give one to a crystal that really has none."], "caution": "Some of these results are doubtful; see the notes after them.", "values": {"conductivity_W_per_m_K": 1.4, "conductivity_by_axis_W_per_m_K": {"a": 1.5, "b": 1.5, "c": 1.1}, "isotopically_pure_conductivity_W_per_m_K": 1.4, "conductivity_in_100_nm_grains_W_per_m_K": 1.1, "conductivity_by_axis_within_one_100_nm_grain_W_per_m_K": {"a": 1.2, "b": 1.2, "c": 0.96}, "frequency_below_which_heat_is_carried_in_100_nm_grains_cm-1": {"50%": 48, "90%": 134}, "percent_of_heat_by_the_lowest_three_branches_in_100_nm_grains": 70, "lattice_thermal_diffusivity_mm2_per_s": 0.81, "isochoric_heat_capacity_MJ_per_m3_K": 1.68, "heat_carriers": {"median_free_path_nm": 11, "median_speed_km_per_s": 2.0, "median_lifetime_ps": 4.8, "percent_of_heat_capacity_that_carries_half_the_heat": 1.1}, "frequency_below_which_heat_is_carried_cm-1": {"50%": 42, "90%": 124}, "percent_of_heat_by_frequency_cm-1": {"0 to 20": 15, "20 to 40": 32, "40 to 60": 24, "60 to 80": 8, "80 to 100": 4, "100 to 120": 6, "120 to 140": 4, "140 to 160": 2, "160 to 180": 2, "over 180": 3}, "percent_of_heat_by_branch": {"1": 24, "2": 25, "3": 26, "4": 3, "5": 2, "6": 2, "7 to 30": 18}, "modes_that_carry_the_most_heat": [{"branch": 3, "at": "q = (1/11, 0, 0)", "equivalent_wavevectors": 6, "frequency_cm-1": 24, "speed_km_per_s": 4.4, "lifetime_ps": 24, "percent_of_heat": 7.1}, {"branch": 1, "at": "q = (1/11, 0, 0)", "equivalent_wavevectors": 6, "frequency_cm-1": 11, "speed_km_per_s": 2.0, "lifetime_ps": 50, "percent_of_heat": 3.1}, {"branch": 2, "at": "q = (1/11, 0, 0)", "equivalent_wavevectors": 6, "frequency_cm-1": 13, "speed_km_per_s": 2.5, "lifetime_ps": 28, "percent_of_heat": 2.6}, {"branch": 2, "at": "q = (0, 1/11, 1/3)", "equivalent_wavevectors": 6, "frequency_cm-1": 18, "speed_km_per_s": 2.3, "lifetime_ps": 33, "percent_of_heat": 2.6}, {"branch": 3, "at": "q = (0, 0, 1/3)", "equivalent_wavevectors": 2, "frequency_cm-1": 24, "speed_km_per_s": 3.9, "lifetime_ps": 24, "percent_of_heat": 2.4}, {"branch": 1, "at": "q = (0, 1/11, 1/3)", "equivalent_wavevectors": 6, "frequency_cm-1": 17, "speed_km_per_s": 2.2, "lifetime_ps": 30, "percent_of_heat": 2.2}, {"branch": 1, "at": "q = (1/11, 0, 1/3)", "equivalent_wavevectors": 6, "frequency_cm-1": 17, "speed_km_per_s": 2.2, "lifetime_ps": 25, "percent_of_heat": 1.8}, {"branch": 3, "at": "q = (1/11, 0, 1/3)", "equivalent_wavevectors": 6, "frequency_cm-1": 33, "speed_km_per_s": 4.0, "lifetime_ps": 7.2, "percent_of_heat": 1.7}], "heat_capacity_weighted_anharmonic_linewidth_percent_of_frequency": 5.4, "cubic_forces_at_classical_thermal_displacements_percent_of_harmonic": 27, "four_phonon_percent_of_heat_carrying_phonons_scattering": 11, "tunnelling_percent_of_conductivity": 22}, "structure": {"cell": {"a": 6.601, "c": 18.607}, "sites": [["Na", "6c", 0, 0, 0.1471], ["Mn", "6c", 0, 0, 0.3405], ["Cl", "18f", 0.0111, 0.3707, 0.9222]], "relaxed_in": "r²SCAN+U (U = 1.7 eV on Mn)", "starting_structure": "a measured one from the Crystallography Open Database"}, "ground_state": {"method": "r²SCAN+U", "program": "dft", "energy_above_hull_meV_per_atom": 5, "magnetic_order": "antiferromagnetic", "kind_of_order_is_decided_in_this_method": false}, "notes_on_the_results": {"notes": ["The conductivity would be 10% higher without four-phonon scattering, and unchanged in the relaxation-time approximation.", "Our own correction for the longest sound waves, which phono3py's mesh samples poorly, gives 9% of the conductivity.", "The grains' walls are taken to scatter every phonon. The conductivity in grains includes 0.30 W/(m K) of tunnelling, which was calculated again with the walls' scattering added to the modes' widths. The values by axis within one grain include tunnelling.", "Tunnelling isn't calculated again for the mean values without four-phonon scattering and with one isotope of each element, but is held at 0.30 W/(m K).", "By the fitted force constants, the lowest optical mode at Γ is 88 cm⁻¹, with 43% of its kinetic energy on Cl, 39% on Mn and 18% on Na; and the lowest mode of the waves that double the cell, at q = (1/2, 0, 1/2), is 46 cm⁻¹, moving the atoms mostly perpendicular to c, with 66% of its kinetic energy on Cl and 25% on Mn. A mode can be low because its atoms are heavy, so these shares needn't show which atom is held most loosely.", "At 300 K its phonons are strongly damped. Heat then also shifts their frequencies, which is left out, and can change the value by a third or more.", "A separate calculation of its harmonic spectrum, by frozen waves, found no imaginary mode at its own wavevectors.", "The remaining notes are on the crystal's structure and ground state.", "The magnetic order is undecided, since the lowest states are too close to rank with confidence."]}, "run_times": {"this_property": ["Drawing of randomly displaced supercells: 2 s on 4 vCPUs (AMD EPYC).", "r²SCAN+U single point, 55 runs (spin-polarised): from 17 s (60 atoms, 2 k-points) to 3.6 min (80 atoms, 4 k-points) on 4 vCPUs, summing to 70 min.", "r²SCAN+U single point, 12 runs (spin-polarised): from 7 s (60 atoms, 2 k-points) to 37 s (100 atoms, 2 k-points) on 16 vCPUs, summing to 4.2 min.", "r²SCAN+U single point, 7 runs (spin-polarised): from 3 s (100 atoms, 2 k-points) to 4 s (80 atoms, 4 k-points) on one H100 GPU, summing to 24 s.", "PBEsol+U single point, 2 runs (20 atoms, spin-polarised): 8 s (25 k-points) and 27 s (98 k-points) on 4 vCPUs.", "PBEsol+U relaxation (20 atoms, 25 k-points, spin-polarised, 5 steps): 16 s on 4 vCPUs (Intel Xeon 6975P-C).", "PBEsol+U single point with band energies, 3 runs (20 atoms, 98 k-points, spin-polarised): from 22 s (bands at 15 k-points) to 67 s (bands at 51 k-points) on 4 vCPUs (Intel Xeon), summing to 2.3 min.", "PBEsol+U DFPT permittivity and Born charges with their ground state (20 atoms, 25 k-points, 96-point k-mesh for the field's response in a reduced basis, spin-polarised): 2.5 min on 16 vCPUs (AMD EPYC).", "phono3py and FourPhonon, phonon Boltzmann transport with three-phonon scattering and randomly sampled four-phonon processes, after a fit of force constants to given forces (10 atoms, 1,089 three-phonon q-points): 7.5 min on 16 vCPUs (AMD EPYC).", "Together these used 8.7 vCPU-hours and 24 s of an H100."]}}